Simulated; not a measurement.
{"fragment": "CH2CCHCC", "formula": "C5H3", "face": "ScSi(010)", "about": "Part of a network of reactions for the thermal atomic layer deposition of ScSi on itself. The slab was cut from the crystal at rev-vdW-DF2's lattice (a = 3.975, b = 9.870, c = 3.658 Å), and is 7.6 Å thick, with its lowest 50% of atoms held and Sc and Si outermost. In rev-vdW-DF2 it had the lowest surface energy of 26 endings of 9 low-index faces that aren't polar, each in its smallest cell, at chemical potentials midway between those of the film's equilibria with its two neighbouring solids. In rev-vdW-DF2's tests of this slab with Cl, CO and an adatom, a finer k-mesh than the energies' moved an energy of adsorption by up to 0.01 eV (0.6%), a wider cell (where the site was the same) by 0.007 eV (0.3%), and more held layers by 0.02 eV (1.1%), where the percentages are of those energies' mean size. Its low work function can bring the program's warning of density in the vacuum, but 7.5 Å more vacuum moved the energies of HN(CH₃)₂, CH₃ and Br by at most 0.001 eV (0.1% of their binding).", "method": "Plane-wave PAW DFT. rev-vdW-DF2 made the structures and vibrations, from starts that learned potentials proposed, and r²SCAN+rVV10, optB88-vdW and RPBE are single points on those structures. optB88-vdW is close kin to rev-vdW-DF2, so their agreement shows little, and RPBE has no dispersion, so it binds large fragments too weakly. A star marks what is adsorbed. Each fragment is alone in its cell on a clean face, where a film that grows is crowded and rough. Energies are electronic, with no zero-point energy unless they say so. The slab is Sc32Si32, with its lowest 32 atoms held, in a cell of 1.16 nm² by 25 Å, with a dipole correction. Its k-mesh is 2×2 shifted for structures and 3×3 for energies, which are extrapolated from a Gaussian smearing of 0.2 eV. Each energy had a search for lower electronic states. rev-vdW-DF2's also tested for a magnet, and the other methods have spin only where it found one. Free molecules and solids were relaxed in rev-vdW-DF2 too, in cells and meshes of their own, and each method has one cutoff for them and the slab. Atoms count as bonded within 1.22 times the sum of their covalent radii plus 0.1 Å, and hollows of different stacking aren't told apart. Wavenumbers are with the slab held still, so by the reduced mass the stretch of a bond to one of its atoms is too low, by up to about half where that atom is much the lighter.", "search": "The learned potential PET-MAD relaxed 112 starts, which were made by docking it at random sites. It then tried 96 changes to the lowest. Another learned potential relaxed 144 more starts. DFT relaxed 5 of the proposed structures.", "known_errors": ["Against 9 binding energies of H, O and small molecules on Ru, Rh and Ir, derived from measurements, the mean absolute error was 0.33 eV (29% of the mean size) in rev-vdW-DF2, 0.49 (43%) in r²SCAN+rVV10, 0.33 (29%) in optB88-vdW and 0.29 (25%) in RPBE. In rev-vdW-DF2, all of them were too strong. RPBE's error is mostly that of NH₃ and two alkanes, which it binds too weakly or not at all. In rev-vdW-DF2, 7 differences between them of over 0.2 eV (0.61 on average) were 25% off, and 100% had the right sign. So rev-vdW-DF2 missed our pass mark (0.2 eV and 25%, with differences under 50% off and 85% right in sign). Trends between faces are barely tested. No measured case had a halogen, a precursor or a large ligand, or was on Mo or a compound.", "A random 75 early fragments were searched again, about three times as hard and from another seed. In rev-vdW-DF2 that found a state over 0.1 eV lower (3% of a mean formation energy) in 6 of them, by at most 0.8 eV. The larger ones among them had had about 50 to 65 starts on PET-MAD, where later ones have 112."], "first_starts_that_became_something_else_on_PET-MAD": {"cyclo[C(CH2)CCCH]*": 1}, "formation_energy_eV": {"reaction": "5 CH4(g) → CH2CCHCC* + 8.5 H2(g)", "rev-vdW-DF2": 6.62, "r²SCAN+rVV10": 7.43, "optB88-vdW": 6.43, "RPBE": 8.06, "range": "1.63 eV, 23% of their mean size (1.00 eV without RPBE)", "signs": "agree"}, "in_rev-vdW-DF2": {"bonded": "C to 2 Sc and 1 Si; C to 2 Sc (×2); C to 1 Sc (×2)", "bonds_to_the_slab_Å": {"C1–Si(s)": [1.91], "C1–Sc(s)": [2.18, 2.32], "C2–Sc(s)": [2.35, 2.79], "C3–Sc(s)": [2.41], "C5–Sc(s)": [2.4, 2.41], "C6–Sc(s)": [2.62]}, "own_bonds_Å": {"C1–C2": 1.39, "C2–C3": 1.4, "C3–H4": 1.1, "C3–C5": 1.45, "C5–C6": 1.34, "C6–H7": 1.1, "C6–H8": 1.11}, "bader_charge_e": -2.5, "bader_charges_e": {"C1": -1.31, "C2": -0.4, "C3": -0.19, "H4": 0.02, "C5": -0.44, "C6": -0.17, "H7": 0.03, "H8": -0.04}, "work_function_eV": {"clean": 2.93, "with_it": 3.47}, "d_band_centre_of_the_bonded_atoms_when_clean_eV": 1.38, "largest_move_of_a_slab_atom_Å": 0.33, "wavenumbers_cm-1": "100 158 206 218 254 304 333 402 431 532 588 646 713 847 930 1032 1051 1224 1375 1406 1570 2829 3006 3013", "poses_and_their_eV_above_it_on_the_structures_mesh": [["C to 2 Sc and 1 Si; C to 2 Sc (×2); C to 1 Sc (×2)", 0.0], ["C to 2 Sc and 1 Si; C to 1 Sc (×3); C to 2 Sc; H to 1 Sc", 0.08], ["C to 2 Sc (×2); C to 1 Sc (×3); H to 1 Sc", 0.12], ["C to 2 Sc (×2); C to 1 Sc (×3)", 0.17], ["C to 2 Sc and 1 Si (×2); C to 2 Sc; C to 1 Sc", 0.25]], "structure_Å": "C1 0.00 0.00 0.99; C2 1.08 0.50 1.71; C3 2.06 -0.30 2.31; H4 2.78 0.09 3.04; C5 2.03 -1.71 1.97; C6 1.81 -2.82 2.70; H7 1.50 -2.82 3.75; H8 1.96 -3.84 2.28; Si(s) 0.61 -0.50 -0.75; Sc(s) 0.39 2.14 0.18; Sc(s) -1.94 -0.39 0.08; Sc(s) 3.17 -0.55 0.19; Sc(s) 0.99 -3.00 0.22"}, "run_times": ["a search for a fragment's poses with the learned potential PET-MAD (72 atoms): 541 s on 16 vCPUs (AMD EPYC).", "relaxations with a learned potential, and not DFT (72 atoms): 27 s on one shared H100.", "rev-vdW-DF2 relaxation of a slab, 6 runs (64 to 72 atoms): 65 to 220 s each on 16 vCPUs (Intel Xeon).", "rev-vdW-DF2 single point on a slab, with a search for lower electronic states, 4 runs (64 to 72 atoms): 26 to 326 s each on 16 vCPUs (AMD EPYC, Intel Xeon).", "r²SCAN+rVV10 single point on a slab, with a search for lower electronic states, 2 runs (64 to 72 atoms): 99 to 290 s each on 16 vCPUs (AMD EPYC, Intel Xeon).", "optB88-vdW single point on a slab, with a search for lower electronic states, 2 runs (64 to 72 atoms): 34 to 86 s each on 16 vCPUs (AMD EPYC, Intel Xeon).", "RPBE single point on a slab, with a search for lower electronic states, 2 runs (64 to 72 atoms): 38 to 48 s each on 16 vCPUs (AMD EPYC, Intel Xeon).", "rev-vdW-DF2 force constants of an adsorbate by finite differences in the DFT code, 2 runs (72 atoms): 648 to 996 s each on 16 vCPUs (Intel Xeon)."]}